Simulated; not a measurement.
{"formula": "C10H22Cl4N2Pt", "space_group": "P2_1/c", "property": "electric field gradients and quadrupole couplings", "method": {"name": "r²SCAN+rVV10", "program": "dft", "known_error": "In our tests on 74 crystals, 83 quadrupole couplings of various elements lay typically 10% from the measured ones, and within 25% four times in five, though small ones can be far off."}, "notes": ["The gradients are for atoms at rest. Vzz is the tensor's principal value of largest size. A coupling is the size of eQVzz/h, for the isotope's tabulated quadrupole moment Q (Stone, IAEA, INDC(NDS)-0833, 2021). A site's number counts its element's sites in the structure's order.", "Spin–orbit coupling is left out, which can move the gradients at and beside Pt. In our tests it moved some heavy elements' by next to nothing, and Bi's in Bi₂Se₃ by over half.", "Our tests had no ²H, and no ¹⁴N in a molecule. Where water or a CH₃, NH₃ or NH₄ group turns, a measured coupling is an average, and can be far smaller.", "The remaining notes are on the crystal's structure and ground state.", "In a crystal of molecules, the gap in r²SCAN+rVV10 was typically 35 to 45% narrower than by G₀W₀ in our tests.", "With spin–orbit coupling a gap in r²SCAN+rVV10 is usually too narrow, so it needn't be nearer the real one than the gap without."], "caution": "Some of these results are doubtful; see the notes after them.", "values": {"sites": {"N": {"Vzz_1e21_V_per_m2": -1.47, "asymmetry": 0.7, "isotope": "14N", "quadrupole_coupling_size_MHz": 0.728, "highest_NQR_line_MHz": 0.673}, "H1": {"Vzz_1e21_V_per_m2": 2.69, "asymmetry": 0.08, "isotope": "2H", "quadrupole_coupling_size_MHz": 0.186, "highest_NQR_line_MHz": 0.143}, "H2": {"Vzz_1e21_V_per_m2": 2.7, "asymmetry": 0.06, "isotope": "2H", "quadrupole_coupling_size_MHz": 0.186, "highest_NQR_line_MHz": 0.143}, "H3": {"Vzz_1e21_V_per_m2": 2.67, "asymmetry": 0.04, "isotope": "2H", "quadrupole_coupling_size_MHz": 0.184, "highest_NQR_line_MHz": 0.14}, "H4": {"Vzz_1e21_V_per_m2": 2.67, "asymmetry": 0.03, "isotope": "2H", "quadrupole_coupling_size_MHz": 0.184, "highest_NQR_line_MHz": 0.14}, "H5": {"Vzz_1e21_V_per_m2": 2.61, "asymmetry": 0.01, "isotope": "2H", "quadrupole_coupling_size_MHz": 0.18, "highest_NQR_line_MHz": 0.136}, "H6": {"Vzz_1e21_V_per_m2": 2.58, "asymmetry": 0.08, "isotope": "2H", "quadrupole_coupling_size_MHz": 0.179, "highest_NQR_line_MHz": 0.138}, "H7": {"Vzz_1e21_V_per_m2": 2.77, "asymmetry": 0.01, "isotope": "2H", "quadrupole_coupling_size_MHz": 0.191, "highest_NQR_line_MHz": 0.144}, "H8": {"Vzz_1e21_V_per_m2": 2.7, "asymmetry": 0.05, "isotope": "2H", "quadrupole_coupling_size_MHz": 0.187, "highest_NQR_line_MHz": 0.142}, "H9": {"Vzz_1e21_V_per_m2": 2.64, "asymmetry": 0.08, "isotope": "2H", "quadrupole_coupling_size_MHz": 0.182, "highest_NQR_line_MHz": 0.14}, "H10": {"Vzz_1e21_V_per_m2": 2.87, "asymmetry": 0.03, "isotope": "2H", "quadrupole_coupling_size_MHz": 0.198, "highest_NQR_line_MHz": 0.15}, "H11": {"Vzz_1e21_V_per_m2": 2.65, "asymmetry": 0.04, "isotope": "2H", "quadrupole_coupling_size_MHz": 0.183, "highest_NQR_line_MHz": 0.139}, "Pt": {"Vzz_1e21_V_per_m2": null}, "C1": {"Vzz_1e21_V_per_m2": 3.84, "asymmetry": 0.13}, "C2": {"Vzz_1e21_V_per_m2": 0.83, "asymmetry": 0.87}, "C3": {"Vzz_1e21_V_per_m2": 0.85, "asymmetry": 0.84}, "C4": {"Vzz_1e21_V_per_m2": -0.32, "asymmetry": 0.15}, "C5": {"Vzz_1e21_V_per_m2": 3.99, "asymmetry": 0.13}, "Cl1": {"Vzz_1e21_V_per_m2": 19.6, "asymmetry": 0.21, "Vzz_axis": "towards a neighbouring Pt", "isotope": "35Cl", "quadrupole_coupling_size_MHz": 38.7, "highest_NQR_line_MHz": 19.5}, "Cl2": {"Vzz_1e21_V_per_m2": 19.6, "asymmetry": 0.06, "Vzz_axis": "towards a neighbouring Pt", "isotope": "35Cl", "quadrupole_coupling_size_MHz": 38.7, "highest_NQR_line_MHz": 19.4}}}, "structure": {"cell": {"a": 5.979, "b": 10.567, "c": 12.444, "beta": 113.72}, "sites": [["N", "4e", 0.4223, 0.0248, 0.7734], ["H", "4e", 0.0845, 0.0279, 0.6325], ["H", "4e", 0.187, 0.1775, 0.6951], ["H", "4e", 0.2187, 0.0369, 0.3077], ["H", "4e", 0.2194, 0.1608, 0.5042], ["H", "4e", 0.2764, 0.5722, -0.004], ["H", "4e", 0.3336, 0.6593, 0.2104], ["H", "4e", 0.3473, 0.0096, 0.834], ["H", "4e", 0.3589, 0.1803, 0.3722], ["H", "4e", 0.3694, 0.1392, 0.1756], ["H", "4e", 0.4232, 0.5794, 0.6865], ["H", "4e", 0.4875, 0.6746, 0.8837], ["Pt", "2a", 0, 0, 0], ["C", "4e", 0.2439, 0.0899, 0.6673], ["C", "4e", 0.3549, 0.111, 0.579], ["C", "4e", 0.395, 0.0853, 0.3484], ["C", "4e", 0.4376, 0.5125, 0.0422], ["C", "4e", 0.4975, 0.6002, 0.2423], ["Cl", "4e", 0.0151, 0.6463, 0.6405], ["Cl", "4e", 0.2228, 0.6372, 0.4368]], "relaxed_in": "r²SCAN+rVV10", "starting_structure": "a measured one from the Crystallography Open Database"}, "ground_state": {"method": "r²SCAN+rVV10", "program": "dft", "energy_above_hull_meV_per_atom": 72, "magnetic_order": "none"}, "notes_on_the_results": {"notes": ["In 10²¹ V/m², Vzz comes out as −10.4 (asymmetry 0.13) at Pt. That isn't given as a value, since it's what is left of large parts that cancel, on which our codes have disagreed.", "By Löwdin's projections, Cl1's p orbital along the axis of Vzz holds 1.62 electrons, and the two across it 1.94 each on average; Cl2's p orbital along the axis of Vzz holds 1.61 electrons, and the two across it 1.95 each on average. These counts move charge from anions to cations, so they compare only between sites with like neighbours, and to about 0.03 electron. In our tests such counts followed large changes of a gradient, but not always those of about 10%.", "Where the asymmetry is near 1, Vzz's sign and axis say little."]}, "run_times": {"this_property": ["r²SCAN+rVV10 single point with electric field gradients (78 atoms, 60 k-points): 19 s on 16 vCPUs (AMD EPYC).", "r²SCAN+rVV10 single point (78 atoms, 60 k-points): 23 s on 16 vCPUs (AMD EPYC).", "Together these used 11 vCPU-minutes."]}}